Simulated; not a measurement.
{"conductor": "Ru (hcp)", "boundary": "(11-24)[1-100] symmetric tilt boundary", "disorientation_deg": 76, "guest": "C", "series": ["The resistance that guests add to the (11-24)[1-100] symmetric tilt boundary of Ru (hcp)", "The resistance that C adds to conductors' grain boundaries"], "method": "Landauer transmission at zero bias between two semi-infinite perfect crystals, from plane-wave PAW DFT in our DFT code, in r²SCAN, PBEsol and LAK (the meta-GGA of Lebeda, Aschebrock and Kümmel), all on one structure. The junction's potential comes from a slab of 119 atoms, with about 15 Å or more of each crystal, k-points that span 38 Å or more, a Gaussian smearing of 0.1 eV and no search for lower electronic states. Each crystal's potential comes from a bulk run of its own. The plane waves fade out smoothly around 450 eV in r²SCAN, 390 eV in PBEsol and 570 eV in LAK. The conductance per area, G, is averaged over the electrons' energies at 300 K, with the atoms at rest, and is summed over 712 inequivalent k-points in r²SCAN, which the program refined. With G₁ and G₂ the perfect crystals' ballistic conductances, the specific resistance is 1/G − (1/G₁ + 1/G₂)/2, a formula that takes the arriving electrons' directions to be randomised. 1 fΩ m² is 10⁻¹⁵ Ω m². Those sizes and methods are of the cell with 3.1 guests per nm². The clean boundary has the same cutoffs, in its own repeat.", "structure_found_by": "The clean boundary is flat, ordered and at 0 K. 1,062 trials on interatomic potentials, ranked by the learned potential PET-MAD, proposed its forms. r²SCAN relaxed the best in a periodic bicrystal, whose boundaries are about 13 Å apart, and this is the lowest that ended soundly, or the simplest that ties with it. It was then set between two perfect crystals at r²SCAN's lattice, which were held at the offset of that bicrystal's grains, and r²SCAN relaxed the 20 Å between them again, in a slab with about 7 Å or more of each. At 1.55 guests per nm², a learned potential proposed the guest's sites, r²SCAN relaxed 10 of them, and the lowest sound one was taken. Each denser cell starts from that site in a smaller repeat, with no new search, so it needn't be the lowest form at its coverage, and whether it would form wasn't calculated. Every cell was relaxed as a bicrystal with guests at one of its two boundaries, whose grains could part and slide, and then between perfect crystals as the clean one was. The guests are an ordered array, and not a random one. The dilute guest had no moment over 0.1 μB, so no cell has spin.", "tests": "On 15 ordered grain boundaries in 11 conductors, 25 Å of each crystal in the slab changed the resistance by at most 0.5%. Relaxing a region about 10 Å thicker around each of those boundaries changed its resistance by at most 2%. As a second code, SIESTA with TBtrans repeated 200 of our smaller ordered boundaries in PBEsol, on the same structures and by the same formula. Of those, 95 had a guest, and 183 were drawn at random. It gave no result on 2 more. Our DFT code's whole resistance differed from SIESTA's by a median 1.3%, and by at most 20%. In seven null tests, in which the guest was the host's own atom in a shaken supercell, the resistance came within 1.5% of the clean boundary's, and our margin for a real change is twice that. Without the refined run, what the guests add in the main method moved by a median 0.2% of the clean boundary's resistance, and by at most 3%, in 51 cells of 19 cases. A null test at copper's coherent twin was then 3.6% off, so without that run the margin is 7% at a boundary that reflects under a tenth.", "lab_check": "We found no usable measurement of what a known amount of an impurity adds to a boundary's resistance. On elemental metals' clean boundaries this method missed its lab check, as in earlier studies, since real polycrystals resisted up to several times as much.", "the_dilute_site": {"about": "In r²SCAN, PBEsol and RPBE, on r²SCAN's structures, scaled to each method's lattice, at a fixed length and at 0 K. A negative energy favours the boundary over the guest's lowest site in the bulk. In 20 tests, twice the area moved such an energy by about 0.04 eV on average (3 to 6% of the mean size), and by 0.2 eV at most. The lab check above isn't of these energies.", "sort": "an added atom", "distance_from_the_boundary's_plane_A": 0.0, "segregation_energy_eV": {"r²SCAN": -1.43, "PBEsol": -1.47, "RPBE": -1.26}}, "by_coverage": [{"guests_per_nm2": 1.55, "guests'_spacing_along_their_rows_and_between_those_A": [8.3, 7.7], "doubts": ["Some of these results are doubtful; see the notes after them."], "results": {"r²SCAN": {"specific_resistance_fOhm_m2": 0.648, "conductance_per_fOhm_m2": 0.8225, "perfect_crystal's_ballistic_conductance_per_fOhm_m2": 1.76, "percent_of_channels_reflected": 53.3, "program's_estimate_of_the_k_sum's_error_in_the_conductance_percent": 1.0}, "PBEsol": {"specific_resistance_fOhm_m2": 0.649, "conductance_per_fOhm_m2": 0.8198, "perfect_crystal's_ballistic_conductance_per_fOhm_m2": 1.75, "percent_of_channels_reflected": 53.2, "program's_estimate_of_the_k_sum's_error_in_the_conductance_percent": 0.9}, "LAK": {"specific_resistance_fOhm_m2": 0.655, "conductance_per_fOhm_m2": 0.819, "perfect_crystal's_ballistic_conductance_per_fOhm_m2": 1.77, "percent_of_channels_reflected": 53.7, "program's_estimate_of_the_k_sum's_error_in_the_conductance_percent": 0.9}}, "clean_boundary's_specific_resistance_fOhm_m2": {"r²SCAN": 0.743, "PBEsol": 0.741, "LAK": 0.749}, "added_resistance_fOhm_m2": {"r²SCAN": -0.095, "PBEsol": -0.092, "LAK": -0.094}, "added_as_percent_of_the_clean": {"r²SCAN": -13, "PBEsol": -12, "LAK": -13}, "agreement": "All 3 methods with a value have it lower the resistance, by 12% to 13%.", "in_r²SCAN": {"guest's_neighbours_within_1.25_times_its_shortest_bonds_A": {"Ru": [1.95, 2.01, 2.01, 2.12, 2.13]}, "widening_over_the_clean_boundary_A": 0.07, "grains'_slide_from_the_start_A": 0.0, "largest_change_in_a_distance_under_3.5_A_from_the_start_A": 0.01, "guest's_Bader_charge_e": -0.77}, "notes_on_the_results": {"doubts": ["In r²SCAN and PBEsol and LAK this cell or the clean one lacks the second, refined self-consistent run, so their difference is less sure.", "In the transmission's longer slab r²SCAN leaves a force of 0.18 eV/Å on a relaxed atom."]}}, {"guests_per_nm2": 3.1, "guests'_spacing_along_their_rows_and_between_those_A": [4.7, 6.9], "doubts": ["Some of these results are doubtful; see the notes after them."], "results": {"r²SCAN": {"specific_resistance_fOhm_m2": 0.607, "conductance_per_fOhm_m2": 0.8514, "perfect_crystal's_ballistic_conductance_per_fOhm_m2": 1.76, "percent_of_channels_reflected": 51.7, "program's_estimate_of_the_k_sum's_error_in_the_conductance_percent": 0.9}, "PBEsol": {"specific_resistance_fOhm_m2": 0.604, "conductance_per_fOhm_m2": 0.8512, "perfect_crystal's_ballistic_conductance_per_fOhm_m2": 1.75, "percent_of_channels_reflected": 51.4, "program's_estimate_of_the_k_sum's_error_in_the_conductance_percent": 0.9}, "LAK": {"specific_resistance_fOhm_m2": 0.617, "conductance_per_fOhm_m2": 0.8453, "perfect_crystal's_ballistic_conductance_per_fOhm_m2": 1.77, "percent_of_channels_reflected": 52.2, "program's_estimate_of_the_k_sum's_error_in_the_conductance_percent": 0.9}}, "clean_boundary's_specific_resistance_fOhm_m2": {"r²SCAN": 0.743, "PBEsol": 0.741, "LAK": 0.749}, "added_resistance_fOhm_m2": {"r²SCAN": -0.136, "PBEsol": -0.137, "LAK": -0.132}, "added_as_percent_of_the_clean": {"r²SCAN": -18, "PBEsol": -19, "LAK": -18}, "agreement": "All 3 methods with a value have it lower the resistance, by 18% to 19%.", "in_r²SCAN": {"guest's_neighbours_within_1.25_times_its_shortest_bonds_A": {"Ru": [1.95, 2.02, 2.02, 2.13, 2.13]}, "widening_over_the_clean_boundary_A": 0.13, "grains'_slide_from_the_start_A": 0.01, "largest_change_in_a_distance_under_3.5_A_from_the_start_A": 0.08, "guest's_Bader_charge_e": -0.76}, "notes_on_the_results": {"doubts": ["In r²SCAN and PBEsol and LAK this cell or the clean one lacks the second, refined self-consistent run, so their difference is less sure.", "In the transmission's longer slab r²SCAN leaves a force of 0.19 eV/Å on a relaxed atom."]}}], "the_boundary": {"about": "In r²SCAN, for the clean boundary in the periodic bicrystal. A bond joins atoms within 3.24 Å. An atom is disturbed if its neighbours lie, as a root mean square, over a tenth of the shortest bond from their places in either grain.", "lattice_constants_A": [2.704, 2.704, 4.262], "energy_J_m2": 1.985, "excess_volume_A3_per_A2": 0.33, "repeat's_area_A2": 32.3, "the_boundary's_plane_is": "a mirror", "disturbed_atoms_per_nm2": 31.0, "net_bonds_missing_per_nm2": 18.6, "shortest_distances_A": {"bicrystal": {"Ru–Ru": 2.32}, "bulk": {"Ru–Ru": 2.64}}}, "structure_at_3.1_guests_per_nm2": {"guest's_place_among_the_atoms_between_counted_from_0": 24, "repeat_in_the_plane_A": [[4.6836, 0.0, 0.0], [0.0, 6.8859, 0.0]], "lower_crystal": {"fills_the_heights_below_A": 3.093, "vectors_A": [[4.6836, 0.0, 0.0], [0.0, 6.8859, 0.0], [-2.3418, 1.0619, 0.8369]], "atoms_A": [["Ru", 2.73, 2.254, 6.859], ["Ru", 4.292, 0.935, 8.533]]}, "atoms_between_A": [["Ru", 4.29, 1.436, 3.517], ["Ru", 2.733, 4.877, 3.522], ["Ru", 1.95, 2.504, 4.345], ["Ru", 0.389, 5.943, 4.352], ["Ru", 4.292, 3.566, 5.187], ["Ru", 2.731, 0.127, 5.183], ["Ru", 1.952, 4.625, 6.018], ["Ru", 0.389, 1.184, 6.019], ["Ru", 2.733, 2.239, 6.861], ["Ru", 4.293, 5.684, 6.865], ["Ru", 0.389, 3.305, 7.685], ["Ru", 1.961, 6.755, 7.7], ["Ru", 2.73, 4.38, 8.522], ["Ru", 4.291, 0.916, 8.552], ["Ru", 1.92, 1.976, 9.322], ["Ru", 0.419, 5.431, 9.345], ["Ru", 4.325, 3.063, 10.207], ["Ru", 2.701, 6.477, 10.27], ["Ru", 1.936, 4.135, 11.075], ["Ru", 0.426, 0.647, 11.112], ["Ru", 2.744, 1.744, 11.751], ["Ru", 4.277, 5.119, 11.758], ["Ru", 1.949, 6.088, 12.946], ["Ru", 0.501, 2.842, 12.946], ["C", 4.375, 1.071, 12.946], ["Ru", 4.277, 5.119, 14.135], ["Ru", 2.744, 1.744, 14.142], ["Ru", 0.427, 0.647, 14.78], ["Ru", 1.937, 4.136, 14.817], ["Ru", 2.702, 6.477, 15.622], ["Ru", 4.325, 3.064, 15.686], ["Ru", 0.42, 5.431, 16.547], ["Ru", 1.92, 1.977, 16.57], ["Ru", 4.292, 0.917, 17.341], ["Ru", 2.731, 4.38, 17.37], ["Ru", 1.961, 6.756, 18.193], ["Ru", 0.39, 3.305, 18.207], ["Ru", 4.293, 5.684, 19.027], ["Ru", 2.733, 2.239, 19.032], ["Ru", 0.389, 1.184, 19.873], ["Ru", 1.953, 4.625, 19.874], ["Ru", 4.293, 3.567, 20.705], ["Ru", 2.731, 0.127, 20.709], ["Ru", 0.39, 5.944, 21.54], ["Ru", 1.951, 2.504, 21.548], ["Ru", 2.733, 4.877, 22.37], ["Ru", 4.291, 1.437, 22.375]], "upper_crystal": {"fills_the_heights_above_A": 22.8, "vectors_A": [[-4.6836, 0.0, 0.0], [0.0, -6.8859, 0.0], [2.3418, -1.0619, 0.8369]], "atoms_A": [["Ru", 4.292, 0.935, 17.36], ["Ru", 2.731, 2.254, 19.034]]}}, "run_times": ["r²SCAN relaxation between two leads, in our DFT code (78 atoms): 11 s on one H200.", "r²SCAN relaxation of a bicrystal and its third vector, in our DFT code, 2 runs (120 to 121 atoms): 37 to 268 s each on 32 vCPUs (AMD EPYC, AMD EPYC 9755).", "r²SCAN relaxation between two leads, in our DFT code, 2 runs (79 to 157 atoms): 222 to 655 s each on 32 vCPUs (AMD EPYC 9755, Intel Xeon).", "r²SCAN transmission in our DFT code, 2 runs (118 to 237 atoms): 574 to 5,737 s each on 32 vCPUs (AMD EPYC).", "PBEsol transmission in our DFT code, 2 runs (118 to 237 atoms): 1,908 to 7,754 s each on 32 vCPUs (AMD EPYC 9755, Intel Xeon).", "LAK transmission in our DFT code, in which at least one calculation stopped for want of memory (237 atoms): 899 s on 32 vCPUs (Intel Xeon).", "LAK transmission in our DFT code, 2 runs (119 to 237 atoms): 162 to 422 s each on one H100.", "LAK transmission in our DFT code (118 atoms): 1,221 s on 32 vCPUs (Intel Xeon).", "r²SCAN relaxation of a bicrystal and its third vector, in our DFT code, 2 runs (60 to 61 atoms): 25 to 240 s each on 16 vCPUs (AMD EPYC, Intel Xeon).", "r²SCAN transmission in our DFT code (119 atoms): 130 s on one H100.", "PBEsol transmission in our DFT code (119 atoms): 130 s on one H100."]}